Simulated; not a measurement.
{"formula": "YbOs2P2", "space_group": "I4/mmm", "property": "electric field gradients and quadrupole couplings", "method": {"name": "r²SCAN", "program": "dft", "known_error": "These runs use's own PAW data, which differ from the ground state's."}, "notes": ["The gradients are for atoms at rest. Vzz is the tensor's principal value of largest size. A coupling is the size of eQVzz/h, for the isotope's tabulated quadrupole moment Q (Stone, IAEA, INDC(NDS)-0833, 2021).", "Spin–orbit coupling is left out, which can move the gradients at and beside Yb and Os. In our tests it moved some heavy elements' by next to nothing, and Bi's in Bi₂Se₃ by over half.", "We haven't compared a gradient at Os with measurement, so the known error doesn't cover it.", "The remaining notes are on the crystal's structure and ground state.", "r²SCAN binds trivalent Yb too weakly, by about 0.6 eV for each Yb atom beyond its usual error, and divalent YbCl₂ by 0.4, in our tests against measurement. It also puts Yb's filled 4f levels too high, which narrows the gap of a compound of divalent Yb or closes it."], "caution": "Some of these results are doubtful; see the notes after them.", "values": {"sites": {"Yb": {"Vzz_1e21_V_per_m2": null}, "Os": {"Vzz_1e21_V_per_m2": 6.51, "asymmetry": 0.0, "Vzz_axis": "along c", "isotope": "189Os", "quadrupole_coupling_size_MHz": 135, "highest_NQR_line_MHz": 67.7}, "P": {"Vzz_1e21_V_per_m2": 3.4, "asymmetry": 0.0}}}, "structure": {"cell": {"a": 4.07, "c": 9.493}, "sites": [["Yb", "2a", 0, 0, 0], ["Os", "4d", 0, 0.5, 0.25], ["P", "4e", 0, 0, 0.3723]], "relaxed_in": "r²SCAN", "starting_structure": "a calculated one from the Open Quantum Materials Database"}, "ground_state": {"method": "r²SCAN", "program": "dft", "energy_above_hull_meV_per_atom": 0, "magnetic_order": "none"}, "notes_on_the_results": {"notes": ["In 10²¹ V/m², Vzz comes out as −10.9 (asymmetry 0.00) at Yb. That isn't given as a value, since the f shell may be partly filled, and this calculation can't be relied on for which of its orbitals are filled.", "By Löwdin's projections in the DFT code, Os's d orbitals hold 7.27 electrons, and dxy + dx²−y² − (dxz + dyz)/2 − dz² is −0.19, with z along the axis of Vzz. These counts move charge from anions to cations, so they compare only between sites with like neighbours, and to about 0.03 electron. A positive imbalance makes Vzz more positive, but uneven p orbitals, which aren't counted, often outweigh it.", "At P, a coarser mesh of k-points may change the gradient by up to a quarter, or by 0.04 × 10²¹ V/m² where it is small.", "The remaining notes are on the crystal's structure and ground state.", "Spin–orbit coupling takes the ground state's density of states at the Fermi level from 0.46 to 0.72 per eV per atom. So large a change may come from a sharp peak, and is then unreliable."]}, "run_times": {"this_property": ["r²SCAN single point with electric field gradients (5 atoms, 4,800 k-points): 45 s on 4 vCPUs (Intel Xeon).", "r²SCAN single point with electric field gradients on a coarser k-mesh as a check (5 atoms, 3,087 k-points): 19 s on 4 vCPUs (Intel Xeon).", "r²SCAN single point (5 atoms, 1,152 k-points): 8 s on 4 vCPUs (AMD EPYC).", "Together these used 4.8 vCPU-minutes."]}}